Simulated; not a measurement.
{"formula": "C4H10N8O6", "space_group": "P-1", "property": "Bader charges", "method": {"name": "r²SCAN+rVV10, with Bader's analysis of the density", "program": "our DFT code", "known_error": "In our tests on over 100 crystals, our DFT code's and VASP's mean charges of an element differed by 0.01 e in the median, and by about 0.3 e at most, in perchlorates, where our DFT code's match a calculation with all the electrons."}, "notes": ["Sites are numbered by element in the order of the structure's list, and are given only where an element's atoms differ by 0.05 e or more.", "A Bader charge is not an oxidation state: in a salt it's usually smaller, and in an alloy it also counts how the atoms share the space.", "Our own script averages the atoms' charges, and gives any maximum of the density on a bond between two like atoms of a non-metal or metalloid to those atoms.", "The remaining notes are on the crystal's structure and ground state.", "In a crystal of molecules, the gap in r²SCAN+rVV10 was typically 35 to 45% narrower than by G₀W₀ in our tests."], "values": {"mean_charges_e": {"C": 1.45, "H": 0.54, "O": -0.79, "N": -0.8}, "charges_of_unlike_sites_e": {"C1": 1.86, "C2": 1.13, "C3": 0.84, "C4": 1.96, "H1": 0.48, "H2": 0.51, "H3": 0.55, "H4": 0.52, "H5": 0.49, "H6": 0.49, "H7": 0.5, "H8": 0.56, "H9": 0.64, "H10": 0.62, "O1": -0.55, "O2": -1.29, "O3": -0.54, "O4": -0.53, "O5": -1.26, "O6": -0.57, "N1": -1.33, "N2": -0.91, "N3": 0.26, "N4": -0.72, "N5": -1.33, "N6": -1.31, "N7": -1.32, "N8": 0.23}, "mean_basin_volumes_Å3": {"C": 5.8, "H": 2.3, "O": 15.4, "N": 12.6}}, "structure": {"cell": {"a": 4.874, "b": 7.308, "c": 14.009, "alpha": 76.83, "beta": 81.82, "gamma": 82.66}, "sites": [["C", "2i", 0.064, 0.2558, 0.1367], ["C", "2i", 0.0805, 0.7417, 0.3401], ["C", "2i", 0.1068, 0.7337, 0.2365], ["C", "2i", 0.1686, 0.687, 0.4964], ["H", "2i", 0.1157, 0.6498, 0.7415], ["H", "2i", 0.1311, 0.6824, 0.9877], ["H", "2i", 0.2049, 0.1445, 0.4659], ["H", "2i", 0.2063, 0.2177, 0.2718], ["H", "2i", 0.2929, 0.1443, 0.0275], ["H", "2i", 0.2901, 0.5708, 0.8941], ["H", "2i", 0.4356, 0.0874, 0.1391], ["H", "2i", 0.4406, 0.5631, 0.3922], ["H", "2i", 0.4136, 0.9892, 0.6389], ["H", "2i", 0.4443, 0.785, 0.622], ["O", "2i", 0.0978, 0.1887, 0.9084], ["O", "2i", 0.2736, 0.6272, 0.5753], ["O", "2i", 0.2915, 0.0741, 0.7831], ["O", "2i", 0.3747, 0.631, 0.1049], ["O", "2i", 0.4465, 0.1193, 0.3674], ["O", "2i", 0.4937, 0.46, 0.7494], ["N", "2i", 0.0549, 0.2806, 0.2283], ["N", "2i", 0.0666, 0.197, 0.5187], ["N", "2i", 0.1002, 0.1731, 0.822], ["N", "2i", 0.1245, 0.1631, 0.6139], ["N", "2i", 0.1395, 0.665, 0.9176], ["N", "2i", 0.2636, 0.6493, 0.4054], ["N", "2i", 0.2762, 0.1487, 0.0996], ["N", "2i", 0.3353, 0.6323, 0.1943]], "relaxed_in": "r²SCAN+rVV10", "starting_structure": "a measured one from the Crystallography Open Database"}, "ground_state": {"method": "r²SCAN+rVV10", "program": "our DFT code", "energy_above_hull_meV_per_atom": 311, "magnetic_order": "none"}, "notes_on_the_results": {"notes": ["The remaining notes are on the crystal's structure and ground state.", "Its volume ends 5% smaller than in the measured structure from which it began. The calculation leaves out thermal and zero-point expansion."]}, "run_times": {"this_property": ["Our DFT code, r²SCAN+rVV10 single point with Bader charges (56 atoms, 96 k-points): 36 s on 16 vCPUs (AMD EPYC)."]}}